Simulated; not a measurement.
{"formula": "Ti4InAl", "space_group": "C2/m", "property": "a calculation that gave no result", "of": {"calculation": "magnetocrystalline anisotropy", "settings": {"functional": "r2SCAN", "self-consistent": false}}, "method": {"name": "magnetocrystalline anisotropy, for the crystal as relaxed in r²SCAN", "program": "dft"}, "caution": "The crystal's structure or ground state is in some doubt; see the notes after the results.", "structure": {"cell": {"a": 9.777, "b": 3.035, "c": 7.727, "beta": 113.13}, "sites": [["Ti", "4i", 0.3326, 0, 0.1759], ["Ti", "4i", 0.3329, 0, 0.6582], ["In", "2a", 0, 0, 0], ["Al", "2c", 0, 0, 0.5]], "relaxed_in": "r²SCAN", "starting_structure": "a calculated one from the Alexandria database"}, "ground_state": {"method": "r²SCAN", "program": "dft", "energy_above_hull_meV_per_atom": 39, "magnetic_order": "antiferromagnetic"}, "notes_on_the_results": {"notes": ["The anisotropy is not settled, since the spins' response to spin–orbit coupling could not be solved.", "The remaining notes are on the crystal's structure and ground state.", "Only some starts reach its moments, and DFT often gives such a metal moments that the real one lacks, so this one's may not be real.", "In its magnetic order, a distortion strains the crystal by up to 0.8% and shifts atoms by up to 0.02 Å, which is averaged out in the structure that is given."]}, "run_times": {"this_calculation": ["r²SCAN single point with force-theorem magnetic anisotropy, stopped by an error (12 atoms, 240 k-points, spin-polarised): 2.7 min on 16 vCPUs (AMD EPYC)."]}}